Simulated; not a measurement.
{"formula": "Li2CeNiO4", "space_group": "I-4m2", "property": "altermagnetism and spin splitting", "method": {"name": "r²SCAN+U (U = 1 eV on Ce and 2.4 eV on Ni)", "program": "dft", "known_error": "Its classing of a given order agreed with a second analysis for all 137 antiferromagnets in our tests, so it is as sure as the calculated order and structure."}, "notes": ["The remaining notes are on the crystal's structure and ground state.", "In our tests on oxides of divalent Mn or Ni, the gap in r²SCAN with a U was mostly too narrow, by up to 1.8 eV.", "r²SCAN+U can choose the wrong magnetic order, or give one to a crystal that really has none."], "structure": {"cell": {"a": 4.462, "c": 8.691}, "sites": [["Li", "2a", 0, 0, 0], ["Li", "2c", 0, 0.5, 0.25], ["Ce", "2b", 0, 0, 0.5], ["Ni", "2d", 0, 0.5, 0.75], ["O", "4e", 0, 0, 0.2465], ["O", "4f", 0, 0.5, 0.5136]], "relaxed_in": "r²SCAN+U (U = 1 eV on Ce and 2.4 eV on Ni)", "starting_structure": "a calculated one from the Alexandria database"}, "values": {"is_altermagnet": false, "largest_spin_moment_within_a_sphere_μB": 1.65}, "ground_state": {"method": "r²SCAN+U", "program": "dft", "energy_above_hull_meV_per_atom": 75, "magnetic_order": "antiferromagnetic"}, "notes_on_the_results": {"notes": ["In the calculated order, spins are opposed in all of the Ni–Ni pairs at 4.46 Å and in half at 5.37 Å. The real crystal's pattern can be another.", "It isn't an altermagnet, since a translation takes one spin's atoms to the other's, which makes the two spins' bands the same at every k-point. None of the orders that were searched is one."]}}